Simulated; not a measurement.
{"fragment": "SiH3", "formula": "SiH3", "covered_by": "Si*, 18 in the cell, or 14.5 a nm²", "face": "tetragonal WSi₂(112)", "about": "Part of a network of reactions for the thermal atomic layer deposition of WSi2 on itself. The slab was cut from the crystal at rev-vdW-DF2's lattice (a = 3.226, c = 7.858 Å), and is 8.4 Å thick, with its lowest 57% of atoms held and Si outermost. In rev-vdW-DF2 it had the lowest surface energy of 19 endings of 9 low-index faces that aren't polar, each in its smallest cell, at chemical potentials midway between those of the film's equilibria with its two neighbouring solids. In rev-vdW-DF2's tests of this slab with Cl, CO and an adatom, a finer k-mesh than the energies' moved an energy of adsorption by up to 0.005 eV (0.3%), a wider cell (where the site was the same) by 0.04 eV (2.4%), and more held layers by 0.09 eV (5.5%), where the percentages are of those energies' mean size. Its outer atoms shift off their symmetric places, in patterns that lie within 0.02 eV a cell of one another. The film is taken to be this form of the crystal, though it may grow in another, or be amorphous.", "method": "Plane-wave PAW DFT in our DFT code. rev-vdW-DF2 made the structures and vibrations, from starts that learned potentials proposed, and r²SCAN+rVV10, optB88-vdW and RPBE are single points on those structures. optB88-vdW is close kin to rev-vdW-DF2, so their agreement shows little. RPBE has no dispersion, so it binds large fragments too weakly, to the slab and to each other. A star marks what is adsorbed. Energies are electronic, with no zero-point energy unless they say so. PET-MAD ran with D3 dispersion. The slab is W24Si60, with its lowest 48 atoms held, in a cell of 1.24 nm² by 27.5 Å, with a dipole correction. Its k-mesh is 2×2 shifted for structures and 3×3 for energies, which are extrapolated from a Gaussian smearing of 0.2 eV. Each energy had a search for lower electronic states. rev-vdW-DF2's also tested for a magnet, and the other methods have spin only where it found one. In a bond or a structure the slab's atoms are marked (s) and the layer's (l), and z is from the slab's highest atom under the layer alone. Atoms count as bonded within 1.22 times the sum of their covalent radii plus 0.1 Å, and hollows of different stacking aren't told apart. Wavenumbers are with the slab held still, so by the reduced mass the stretch of a bond to one of its atoms is too low, by up to about half where that atom is much the lighter. The layer is held still too, so the stretch of a heavy atom's bond to one of its light atoms can be several times too low. The layer serves as the surface. Its atoms stay near their places in the lowest arrangement found in which all touch the slab, and none of the slab's moves by over about 1.8 Å. Each energy is taken against that layer alone. Whatever the equation names is added to the whole layer. Whether such a layer would form, or last at a process's temperature, isn't tested here.", "the_layer_alone_in_rev-vdW-DF2": {"copies_by_their_bonds": {"Si to 1 Si": 7, "Si to 2 Si and 1 W": 6, "Si to 2 Si": 2, "Si to 1 Si and 1 W": 1, "Si to 3 Si and 1 W": 1, "Si to 3 Si": 1}, "contacts_of_bonding_length_between_copies": {"Si–Si": 27}, "it_rebuilds_the_face": "It moves atoms of the slab by up to about 1.4 Å."}, "known_errors": ["Against 9 binding energies of H, O and small molecules on Ru, Rh and Ir, derived from measurements, the mean absolute error was 0.33 eV (29% of the mean size) in rev-vdW-DF2, 0.49 (43%) in r²SCAN+rVV10, 0.33 (29%) in optB88-vdW and 0.29 (25%) in RPBE. In rev-vdW-DF2, all of them were too strong. RPBE's error is mostly that of NH₃ and two alkanes, which it binds too weakly or not at all. In rev-vdW-DF2, 7 differences between them of over 0.2 eV (0.61 on average) were 25% off, and 100% had the right sign. So rev-vdW-DF2 missed our pass mark (0.2 eV and 25%, with differences under 50% off and 85% right in sign). Trends between faces are barely tested. No measured case had a halogen, a precursor or a large ligand, or was on Mo or a compound.", "That check is of clean faces. Among spectators only two values were checked, water's binding among O on Ru and CO's barrier to burning among O on Rh (with 0.44 of a layer, against the measured 0.5), and the mean absolute error was 0.18 eV (20% of the mean size) in rev-vdW-DF2, 0.33 (37%) in r²SCAN+rVV10, 0.18 (21%) in optB88-vdW and 0.27 (30%) in RPBE. These are too few for a pass.", "A lower arrangement may exist. A fragment that is no step's reactant has seldom had such a start.", "Of 161 random states and tops on covered faces, a search twice as long from another seed found one lower by over 0.1 eV for 29 (18%), by 1.12 eV at most, and only a higher one for 25. It found one for 1 of the 2 that had none.", "In 14 random cases with no spin in the narrower cells, VASP's r²SCAN+rVV10 gave the saddles' heights over their two ends within 0.008 eV of this program's on average (1.0% of their mean size), and 0.04 eV at worst."], "search": "The learned potential PET-MAD relaxed 32 starts, and then 16 changes to the lowest. Another learned potential relaxed the lowest again, with more starts. DFT relaxed 3 of the proposed structures.", "reaction": "SiH4(g) → SiH3* + 0.5 H2(g)", "its_energy_eV": {"covered": {"rev-vdW-DF2": -1.06, "r²SCAN+rVV10": -1.11, "optB88-vdW": -1.34, "RPBE": -0.69, "range": "0.65 eV, 62% of their mean size (0.28 eV without RPBE)", "signs": "agree"}}, "in_rev-vdW-DF2": {"bonded": "Si to 1 Si", "bonds_to_the_slab_Å": {"Si1–Si(l)": [2.35]}, "own_bonds_Å": {"Si1–H2": 1.49, "Si1–H3": 1.5, "Si1–H4": 1.49}, "bader_charge_e": 0.09, "bader_charges_e": {"Si1": 2.02, "H2": -0.65, "H3": -0.65, "H4": -0.64}, "work_function_eV": {"the_layer_alone": 4.77, "with_it": 4.77}, "wavenumbers_cm-1": "52 60 103 287 483 490 833 901 907 2132 2147 2160", "structure_Å": "Si1 0.00 0.00 4.76; H2 -0.31 -1.36 5.28; H3 -1.27 0.79 4.65; H4 0.92 0.69 5.71; Si(l) 1.00 -0.09 2.63"}, "notes": ["So that value says nothing of the layer's effect, and isn't given."], "doubts": ["Some of these results are doubtful; see the notes after them."], "notes_on_the_results": {"doubts": ["SiH3* moves distant atoms of the slab or the layer by up to 0.58 Å, so its energy may include a change of the face itself."]}, "run_times": ["a search for a fragment's layers with the learned potential PET-MAD (113 atoms): 3,032 s on 16 vCPUs (AMD EPYC).", "anneals by molecular dynamics, and relaxations with a learned potential, and not DFT (102 atoms): 103 s on one shared H100.", "relaxations with a learned potential, and not DFT, 2 runs (102 to 106 atoms): 2 to 15 s each on one shared H100.", "rev-vdW-DF2 relaxation of a slab in our DFT code, 8 runs (102 to 106 atoms): 54 to 293 s each on 16 vCPUs (AMD EPYC, Intel Xeon).", "rev-vdW-DF2 single point on a slab in our DFT code, with a search for lower electronic states, 4 runs (102 to 106 atoms): 28 to 349 s each on 16 vCPUs (AMD EPYC).", "a search for a fragment's poses with the learned potential PET-MAD (106 atoms): 232 s on 16 vCPUs (AMD EPYC).", "r²SCAN+rVV10 single point on a slab in our DFT code, with a search for lower electronic states, 2 runs (102 to 106 atoms): 114 to 154 s each on 16 vCPUs (AMD EPYC).", "optB88-vdW single point on a slab in our DFT code, with a search for lower electronic states, 2 runs (102 to 106 atoms): 39 to 45 s each on 16 vCPUs (AMD EPYC).", "RPBE single point on a slab in our DFT code, with a search for lower electronic states, 2 runs (102 to 106 atoms): 40 to 51 s each on 16 vCPUs (AMD EPYC).", "rev-vdW-DF2 force constants of an adsorbate by finite differences in our DFT code (106 atoms): 662 s on 16 vCPUs (Intel Xeon)."]}